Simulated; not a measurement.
{"formula": "C10H7Cl2NO", "space_group": "P-1", "property": "spin–orbit splittings at the band edges", "method": {"name": "r²SCAN with spin–orbit coupling", "program": "dft", "known_error": "In our tests on 11 semiconductors with no atom heavier than tellurium, r²SCAN's split-off energies were typically 5% under the measured ones (in Carrier and Wei, arXiv:cond-mat/0403409), while its gaps are usually too narrow, and its spin splittings have had only one test against measurement (Sakano et al., arXiv:1205.3005)."}, "notes": ["The bands, and so the gap, were made self-consistent with spin–orbit coupling, with no atom moved.", "The crystal has an inversion, which with time reversal keeps every level twofold, so no band's spins are split.", "Coordinates of k are in the reciprocal axes of the conventional cell.", "The remaining notes are on the crystal's structure and ground state.", "In a crystal of molecules, the gap in r²SCAN+rVV10 was typically 35 to 45% narrower than by G₀W₀ in our tests."], "values": {"r²SCAN_gap_without_the_coupling_eV": 2.6, "r²SCAN_gap_with_the_coupling_eV": 2.6, "valence_top_at": "zone-boundary point k = (0.5, 0, −0.5)", "conduction_bottom_at": "near k = (0.38, 0.21, −0.04)", "valence_spin_splitting_meV": 0, "valence_spin_splitting_coefficient_α_eV_Å": 0, "conduction_spin_splitting_meV": 0, "conduction_spin_splitting_coefficient_α_eV_Å": 0}, "structure": {"cell": {"a": 7.173, "b": 8.768, "c": 8.866, "alpha": 115.48, "beta": 102.98, "gamma": 104.95}, "sites": [["C", "2i", 0.2034, 0.4278, 0.2781], ["C", "2i", 0.2116, 0.7872, 0.1729], ["C", "2i", 0.2121, 0.698, 0.2732], ["C", "2i", 0.2306, 0.9657, 0.2506], ["C", "2i", 0.229, 0.7888, 0.4504], ["C", "2i", 0.2497, 0.0642, 0.4318], ["C", "2i", 0.2475, 0.9729, 0.5319], ["C", "2i", 0.2671, 0.0803, 0.7126], ["C", "2i", 0.2895, 0.331, 0.6698], ["C", "2i", 0.2875, 0.2599, 0.7847], ["H", "2i", 0.0744, 0.4153, 0.3244], ["H", "2i", 0.188, 0.2914, 0.182], ["H", "2i", 0.1975, 0.7098, 0.0345], ["H", "2i", 0.2336, 0.037, 0.1767], ["H", "2i", 0.2308, 0.7227, 0.529], ["H", "2i", 0.3002, 0.3429, 0.9218], ["H", "2i", 0.3517, 0.4983, 0.3937], ["O", "2i", 0.1971, 0.5233, 0.1821], ["N", "2i", 0.2716, 0.2424, 0.5031], ["Cl", "2i", 0.2674, 0.9853, 0.8477], ["Cl", "2i", 0.3225, 0.5618, 0.7597]], "relaxed_in": "r²SCAN+rVV10", "starting_structure": "a measured one from the Crystallography Open Database"}, "ground_state": {"method": "r²SCAN+rVV10", "program": "dft", "energy_above_hull_meV_per_atom": 309, "magnetic_order": "none"}, "notes_on_the_results": {"notes": ["Without the coupling, neither edge is a threefold level that lies clear of the other bands, so no split-off energy is given.", "The remaining notes are on the crystal's structure and ground state.", "Its volume ends 7% smaller than in the measured structure from which it began. The calculation leaves out thermal and zero-point expansion."]}, "run_times": {"this_property": ["r²SCAN single point, 2 runs (42 atoms): 9 s (36 k-points) and 22 s (96 k-points) on 16 vCPUs (AMD EPYC).", "r²SCAN single point with band energies, 3 runs (42 atoms, 36 k-points): from 10 s (bands at 15 k-points) to 25 s (bands at 94 k-points) on 16 vCPUs (AMD EPYC), summing to 49 s.", "r²SCAN+SOC single point with band energies (42 atoms, 36 k-points, with a search for the band edges over many further k-points): 26 s on 16 vCPUs (AMD EPYC).", "Together these used 28 vCPU-minutes."]}}